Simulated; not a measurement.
{"material": "amorphous B₆₀C₄₀ at 1.830 g/cm³", "nominal_atomic_percent": {"B": 60.0, "C": 40.0}, "how_its_cells_were_made": "Learned potentials (NEPs) cooled 6 melts of about 100 atoms (starting temperature 3100 to 3400 K) at 6.8 to 7.4 K/ps, at the stated density. Of several coolings of each, the amorphous one of lowest energy was annealed by the learned potential PET-MAD. The amorphous ones were 6 from NEP89. VASP, in r²SCAN+rVV10 without spin, then relaxed each glass's atoms at 0 K. Springs hindered gas molecules from forming while it was hot. The density is an input. So fast a quench leaves far more dangling bonds than a real film has, and the composition may really crystallise or unmix.", "cell": "Number 5 of 6. One cell's values scatter about the glass's.", "atoms_in_the_cell": {"B": 60, "C": 40}, "structure": {"method": "A learned potential's quench, last relaxed in r²SCAN+rVV10 by our DFT code.", "cubic_cell_side_angstrom": 10.081, "positions_angstrom": {"B": [[2.55, 4.61, 8.04], [8.43, 3.78, 7.55], [3.62, 3.64, 9.03], [0.26, 0.16, 7.36], [5.26, 0.84, 4.16], [5.02, 4.62, 9.24], [3.19, 3.04, 5.55], [4.84, 8.79, 0.88], [8.61, 3.49, 4.96], [5.04, 3.23, 8.08], [5.43, 5.17, 4.28], [4.26, 6.71, 7.69], [2.49, 8.33, 6.96], [4.84, 3.62, 3.21], [2.5, 4.44, 4.83], [3.86, 4.79, 5.94], [6.51, 1.65, 5.17], [4.3, 8.89, 3.53], [5.2, 1.68, 1.46], [0.83, 3.15, 9.34], [4.85, 3.27, 6.2], [1.59, 2.56, 1.52], [9.49, 9.96, 2.34], [7.02, 4.99, 6.85], [1.57, 9.03, 3.86], [0.64, 2.24, 5.78], [6.37, 10.02, 5.25], [1.23, 9.45, 5.39], [5.16, 1.61, 7.25], [3.14, 3.17, 3.76], [4.12, 1.9, 8.93], [0.84, 9.03, 0.29], [8.12, 1.69, 3.35], [7.86, 7.27, 8.41], [4.67, 6.84, 9.94], [9.99, 4.64, 7.27], [2.6, 0.87, 6.97], [4.54, 2.38, 4.56], [0.88, 4.46, 5.15], [4.3, 5.75, 1.58], [0.58, 2.47, 3.4], [5.85, 3.85, 0.53], [1.13, 2.66, 7.42], [6.09, 2.02, 8.98], [7.02, 0.35, 2.2], [0.01, 8.16, 5.16], [8.61, 4.87, 6.06], [3.58, 5.03, 3.86], [4.22, 4.29, 0.67], [5.71, 4.7, 5.83], [0.74, 6.79, 5.89], [7.35, 1.26, 7.8], [6.01, 3.44, 4.57], [6.92, 5.97, 8.38], [9.62, 1.48, 1.2], [4.48, 9.52, 8.25], [3.08, 7.63, 5.12], [7.69, 6.5, 6.73], [2.84, 7.92, 2.03], [6.54, 0.44, 9.66]], "C": [[0.01, 5.46, 5.99], [8.14, 7.94, 6.52], [5.17, 9.67, 9.67], [2.19, 6.91, 6.33], [5.08, 1.19, 10.06], [0.77, 9.19, 2.55], [8.44, 8.5, 7.85], [4.73, 5.55, 3.05], [2.11, 2.19, 6.31], [5.16, 3.22, 1.71], [8.12, 10.0, 3.24], [4.95, 9.38, 2.26], [2.93, 8.07, 3.61], [6.47, 0.95, 6.58], [2.03, 2.6, 2.86], [6.42, 3.58, 9.18], [7.44, 2.65, 4.37], [8.96, 10.08, 0.71], [5.3, 6.15, 8.76], [1.66, 9.69, 6.86], [9.9, 1.69, 7.13], [9.48, 1.74, 2.68], [7.58, 0.33, 0.73], [4.16, 8.29, 7.34], [8.61, 2.17, 7.53], [1.56, 8.63, 1.49], [4.2, 8.48, 5.85], [3.89, 0.82, 7.77], [0.05, 3.2, 4.72], [4.9, 9.33, 4.93], [8.66, 8.61, 5.25], [1.05, 4.09, 8.16], [0.62, 2.33, 0.41], [9.34, 9.44, 8.27], [5.49, 0.65, 2.58], [3.12, 5.81, 7.06], [9.74, 9.52, 9.69], [3.98, 7.29, 1.01], [7.79, 9.5, 4.57], [7.39, 4.43, 8.45]]}}, "density": {"method": "It's an input.", "g_per_cm3": 1.83}, "pressure": {"method": "The static pressure at that density, in r²SCAN+rVV10 by our DFT code.", "known_error": "It was within 1.5 GPa of VASP's in 19 films. It depends on the quench, and isn't a prediction of a deposited film's stress.", "gpa": -3.9}, "thermal_conductivity": {"method": "Calculated by the harmonic theory of Allen and Feldman, in r²SCAN+rVV10 without spin, by our plane-wave PAW DFT code. That relaxed the cell's atoms again at its volume, to 0.003 eV/Å, and found its force constants by perturbation theory, at 500 eV and the k-point (¼, ¼, ¼). They were interpolated to 4×4×4 wavevectors. The long-ranged forces of the Born charges are left out in this cell, where the filled and empty levels at that k-point, which may be a defect's, lie within 0.5 eV, and the levels there are smeared by 0.05 eV. A mode's diffusivity sums its couplings to the others by the heat flux, and we gave that sum's delta function a Gaussian's standard deviation of 2.1 meV, which is four spacings of the lower half of the modes. The modes have Bose–Einstein statistics, and the structure is frozen at every temperature. Anharmonicity, the long free paths of sound waves, any electrons' heat and a film's interfaces are left out.", "known_error": "It failed its check, and can read far too low. For 17 films of silicon nitride, silicon and carbon at room temperature, it gave a median 0.7 of the measured value, and 0.4 to 1.0 for eight in ten. It told them apart no better than one constant does. Hydrogenated silicon came out at a third of the measured value, and a bulk diamond-like carbon at under a tenth. Three carbon films read 0.8 to 1.5 at room temperature, and 0.4 to 0.9 at 100 K.", "cautions": ["Some of these results are doubtful; see the notes after them."], "at_300_k_w_per_m_k": 1.23, "along_x_y_and_z_at_300_k_w_per_m_k": [1.21, 1.1, 1.39], "by_temperature_w_per_m_k": {"100 K": 0.365, "150 K": 0.629, "200 K": 0.872, "250 K": 1.07, "300 K": 1.23, "400 K": 1.46, "500 K": 1.59, "600 K": 1.68}, "notes_on_the_results": {"cautions": ["In this cell, halving or doubling the Gaussian changes the value at 100 K by 16%."]}}, "notes_on_the_results": {"remarks": ["The cells that count have small voids, as 3% of their volume lies over 2.5 Å from any atom."]}, "run_times": ["r²SCAN+rVV10 relaxation, perturbation theory and Allen–Feldman sums in our DFT code (100 atoms): 347 s on 16 vCPUs (AMD EPYC)."]}